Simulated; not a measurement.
{"formula": "Ba2YOsO6", "space_group": "Fm-3m", "property": "effective masses", "method": {"name": "r²SCAN without spin–orbit coupling or phonons, as the bare bands' conductivity masses, averaged over each edge's carriers at 300 K", "program": "The DFT code and BoltzTraP2 26.3.1", "known_error": "We have no test on magnets, whose masses depend strongly on the functional."}, "notes": ["The distance to the next band is the least at one k-point, among the states within 0.1 eV of the edge.", "The masses are averaged over magnetic domains.", "Spin–orbit coupling on its heavy atoms can change the masses markedly.", "The moments are held in their order, which a real crystal may have lost at 300 K. Another order, even of nearly the same energy, can halve or double a heavy mass.", "The remaining notes are on the crystal's structure and ground state.", "The magnetic orders were compared without spin–orbit coupling, which is strong on Os, and can change which is lowest.", "r²SCAN can choose the wrong magnetic order, or give one to a crystal that really has none."], "caution": "Some of these results are doubtful; see the notes after them.", "values": {"electron_mass_mₑ": 0.79, "electron_density_of_states_mass_mₑ": 1.5, "effective_density_of_conduction_states_at_300_K_per_cm3": 4.7e+19, "distance_to_the_next_conduction_band_of_its_spin_eV": 0.61, "hole_mass_mₑ": 2.1, "hole_density_of_states_mass_mₑ": 3.2, "effective_density_of_valence_states_at_300_K_per_cm3": 1.4e+20, "distance_to_the_next_valence_band_of_its_spin_eV": 0.34}, "structure": {"cell": {"a": 8.372}, "sites": [["Ba", "8c", 0.25, 0.25, 0.25], ["Y", "4a", 0, 0, 0], ["Os", "4b", 0.5, 0.5, 0.5], ["O", "24e", 0.2653, 0, 0]], "relaxed_in": "r²SCAN", "starting_structure": "a calculated one from the Materials Project"}, "ground_state": {"method": "r²SCAN", "program": "dft", "energy_above_hull_meV_per_atom": 0, "magnetic_order": "antiferromagnetic"}, "notes_on_the_results": {"notes": ["The gap of these bands, 0.72 eV, is well under HSE06's, 1.90, so their edges may be other states than the real ones, or have other shapes.", "The magnetic cell is twice as large as the crystal's primitive cell. That folds the bands, so the next band can be the same one, brought from another wavevector.", "The remaining notes are on the crystal's structure and ground state.", "Without a U, the gap in r²SCAN of a compound with moments on an open d shell can be several times too narrow."]}, "run_times": {"this_property": ["r²SCAN single point with band energies, 5 runs (20 atoms, 150 k-points, spin-polarised): from 14 s (bands at 30 k-points) to 38 s (bands at 320 k-points) on 16 vCPUs (AMD EPYC), summing to 2.3 min.", "BoltzTraP2, band interpolation and Boltzmann transport (20 atoms, 8 bands, 318 irreducible k-points): 5 s on 4 vCPUs (AMD EPYC).", "Together these used 37 vCPU-minutes."]}}